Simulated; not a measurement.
{"formula": "NaMnF3", "space_group": "Pnma", "property": "the elastic constants, and the bulk, shear and Young's moduli, in a hybrid", "method": {"name": "small strains in a hybrid, starting from the crystal as relaxed in HSEsol", "program": "dft", "run_in": "HSEsol", "as_run": ["The DFT code strained the relaxed crystal in HSEsol. Its stresses aren't corrected for its coarse k-mesh, since r²SCAN may not hold this insulator's state."], "in_general": "The crystal is strained slightly along each independent direction, in the hybrid that relaxed it and its own magnetic order. Each cell's atoms are relaxed on a coarse k-mesh, and r²SCAN's change of stress on a fine one corrects for that, except in a magnetic or correlated insulator, or where a strain nearly closes r²SCAN's gap. The moduli are Hill's means at 0 K. The DFT code relaxes the crystal and each strained cell's atoms, and gives the stresses. Our own scripts combine them and fit the constants."}, "caution": "Some of these results are doubtful; see the notes after them.", "structure": {"cell": {"a": 5.704, "b": 7.915, "c": 5.474}, "sites": [["Na", "4c", 0.0589, 0.25, 0.5177], ["Mn", "4a", 0, 0, 0], ["F", "4c", 0.4452, 0.25, 0.3798], ["F", "8d", 0.1972, 0.5639, 0.3071]], "relaxed_in": "HSEsol", "starting_structure": "a measured one from the Crystallography Open Database"}, "values": {"bulk_modulus_in_GPa": 68, "shear_modulus_in_GPa": 30, "Young's_modulus_in_GPa": 78}, "notes_on_the_results": {"notes": ["The DFT code strained the relaxed crystal in HSEsol. Its stresses aren't corrected for its coarse k-mesh, since r²SCAN may not hold this insulator's state.", "Elastic constants in GPa (atoms relaxed under strains of about 1%, x along a and y in the plane of a and b): C₁₁ = 127, C₁₂ = 44.5, C₁₃ = 56.1, C₂₂ = 111, C₂₃ = 41.0, C₃₃ = 99.7, C₄₄ = 23.0, C₅₅ = 34.0, C₆₆ = 28.4.", "A polycrystal, by Hill's mean: bulk modulus 68.4 GPa, shear modulus 29.7 GPa, Young's modulus 77.7 GPa, Poisson's ratio 0.31."]}, "run_times": {"this_calculation": ["HSEsol relaxation in a fixed cell for the elastic constants, 7 runs (20 atoms, 18 k-points, spin-polarised): from 4.3 min (5 steps) to 15 min (6 steps) on 16 vCPUs, summing to 62 min."]}}